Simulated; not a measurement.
{"formula": "Rh3In2Sb", "space_group": "Cmcm", "property": "orbital make-up of the electronic states", "method": {"name": "r²SCAN, with Löwdin's projections of the states", "program": "our DFT code", "known_error": "In our tests on 61 crystals, our DFT code and VASP agreed within 0.05 eV on a centre and 1 point on a share nine times in ten, but another choice of orbitals often changes a share by 10 to 60% of itself, and typically moves a centre by 0.1 eV, or by 0.3 for an early metal's d and 0.7 for a metal's p."}, "notes": ["Our DFT code projects the states on free atoms' orbitals, made orthogonal by Löwdin's method, and our own script averages over energy, so counts and shares are approximate.", "A shell's centre is the mean energy of the middle 80% of its filled states, over all its element's atoms, and its marks are the means around their 10% and 90% points. Its count includes its share of the bonds, so a formally empty shell has one too.", "Energies are from the Fermi level, and states are counted down to −12 eV, or −17 for In 5s, In 5p, Sb 5s and Sb 5p. A shell may have gaps between its marks, so its centre is a mean and needn't be a level. Weight in a distant band can pull a mark far out, and the centre too.", "Densities of states are of both spins, and are converged to about 5%, except beside narrow peaks and in dips. Those at the Fermi level are averaged over about 0.1 eV, so beside a steep edge they take in its tail.", "The rest of the states lies in shells that aren't named, such as most elements' outer s, or in no orbital, as between the atoms. Most metals' empty p shells aren't projected on, so their neighbours' counts and shares take in part of that weight.", "These states are calculated without spin–orbit coupling, which would split In 5p and Sb 5p."], "values": {"filled_shells": {"Rh 4d": {"electrons_per_atom": 8.5, "centre_eV": -2.17, "lower_mark_eV": -4.3, "upper_mark_eV": -0.9}, "In 5s": {"electrons_per_atom": 1.2, "centre_eV": -5.52, "lower_mark_eV": -7.2, "upper_mark_eV": -2.3}, "In 5p": {"electrons_per_atom": 1.8, "centre_eV": -2.98, "lower_mark_eV": -6.8, "upper_mark_eV": -0.8}, "Sb 5s": {"electrons_per_atom": 1.5, "centre_eV": -10.16, "lower_mark_eV": -10.9, "upper_mark_eV": -5.7}, "Sb 5p": {"electrons_per_atom": 3.0, "centre_eV": -3.99, "lower_mark_eV": -5.9, "upper_mark_eV": -1.3}}, "states_at_the_fermi_level_per_eV_per_atom": 0.32, "mean_states_per_eV_per_atom_in_ranges_from_the_fermi_level": {"−1.5 to 0 eV": 1.09, "−0.3 to 0 eV": 0.31, "0 to 0.3 eV": 0.34, "0 to 1.5 eV": 0.39}, "shares_at_the_fermi_level_percent": {"Rh 4d": 52, "In 5p": 20, "Sb 5p": 12, "In 5s": 6, "Sb 5s": 3, "the rest": 7}, "states_at_the_fermi_level_per_eV_per_atom_of_its_element": {"Rh 4d": 0.34, "In 5s": 0.059, "In 5p": 0.19, "Sb 5s": 0.059, "Sb 5p": 0.23}}, "structure": {"cell": {"a": 11.653, "b": 6.75, "c": 5.839}, "sites": [["Rh", "4a", 0, 0, 0], ["Rh", "8e", 0.3513, 0, 0], ["In", "8g", 0.1755, 0.1604, 0.25], ["Sb", "4c", 0, 0.6838, 0.25]], "relaxed_in": "r²SCAN", "starting_structure": "a calculated one from the Alexandria database"}, "ground_state": {"method": "r²SCAN", "program": "our DFT code", "energy_above_hull_meV_per_atom": 111, "magnetic_order": "none"}, "notes_on_the_results": {"notes": ["Within 1.5 eV of the Fermi level the density of states, per eV and atom and averaged over about 0.1 eV, is highest (2.15) at −1.15 eV. It stays above half of that from −2.63 to −0.83 eV, which reaches beyond those 1.5 eV. Within 1.5 eV of the Fermi level it is lowest (0.29) at −0.10 eV."]}, "run_times": {"this_property": ["Our DFT code, r²SCAN single point with density of states (12 atoms, 6×6×6 k-mesh, 11×11×11 k-mesh for the density of states): 49 s on 16 vCPUs (Intel Xeon)."]}}